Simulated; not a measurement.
{"formula": "HfMnGa2", "space_group": "Pnma", "property": "Bader charges", "method": {"name": "r²SCAN, with Bader's analysis of the density", "program": "our DFT code", "known_error": "In our tests on over 100 crystals, our DFT code's and VASP's mean charges of an element differed by 0.01 e in the median, and by about 0.3 e at most, in perchlorates, where our DFT code's match a calculation with all the electrons."}, "notes": ["Sites are numbered by element in the order of the structure's list, and are given only where an element's atoms differ by 0.05 e or more.", "A range is over the atoms of one site, which the magnetic order or its distortion makes unlike.", "A Bader charge is not an oxidation state: in a salt it's usually smaller, and in an alloy it also counts how the atoms share the space.", "Our own script averages the atoms' charges, and gives any maximum of the density on a bond between two like atoms of a non-metal or metalloid to those atoms.", "Electrons between the atoms, as in an electride, count as an atom's unless the density has a maximum there.", "The values leave out spin–orbit coupling.", "The remaining notes are on the crystal's structure and ground state.", "r²SCAN can give a metal moments that are too large, or that the real one lacks, and can choose the wrong order."], "caution": "The crystal's structure or ground state is in some doubt; see the notes after the results.", "structure": {"cell": {"a": 10.1, "b": 8.443, "c": 9.081}, "sites": [["Hf", "4c", 0.18, 0.25, 0.1664], ["Hf", "8d", 0.0454, 0.5223, 0.6683], ["Mn", "4a", 0, 0, 0], ["Mn", "8d", 0.2498, 0.0005, 0.4183], ["Ga", "4c", 0.0979, 0.25, 0.8564], ["Ga", "4c", 0.1259, 0.25, 0.4843], ["Ga", "4c", 0.3824, 0.25, 0.9398], ["Ga", "4c", 0.3968, 0.25, 0.381], ["Ga", "8d", 0.1821, 0.5845, 0.171]], "relaxed_in": "r²SCAN", "starting_structure": "a calculated one from the Materials Project"}, "values": {"mean_charges_e": {"Hf": 1.33, "Mn": 0.05, "Ga": -0.69}, "charges_of_unlike_sites_e": {"Mn1": 0.11, "Mn2": 0.03, "Ga1": -0.51, "Ga2": -0.76, "Ga3": {"from": -0.79, "to": -0.72}, "Ga4": {"from": -0.91, "to": -0.8}, "Ga5": -0.63}, "mean_basin_volumes_Å3": {"Hf": 15.4, "Mn": 13.4, "Ga": 17.9}}, "ground_state": {"method": "r²SCAN", "program": "our DFT code", "energy_above_hull_meV_per_atom": 0, "magnetic_order": "ferrimagnetic"}, "notes_on_the_results": {"notes": ["The remaining notes are on the crystal's structure and ground state.", "A non-collinear magnetic order, of which none was calculated, is likely to be lower.", "In its magnetic order, a distortion shifts atoms by up to 0.05 Å, which is averaged out in the structure that is given."]}, "run_times": {"this_property": ["Our DFT code, r²SCAN single point with Bader charges (48 atoms, 128 k-points, spin-polarised): 39 min on 16 vCPUs (Intel Xeon)."]}}